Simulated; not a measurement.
{"material": "amorphous Ni₈₁P₁₉", "nominal_atomic_percent": {"Ni": 81.0, "P": 19.0}, "how_its_cells_were_made": "The learned potential PET-MAD-S 1.6 cooled 6 melts of about 100 atoms (starting temperature 1500 to 1800 K) at 17 to 20 K/ps, with its pressure corrected to DFT's, to 45% of their starting temperature, and then to 300 K in a few ps. VASP, in r²SCAN at one k-point, with collinear spin from a ferromagnetic start, then relaxed each glass's atoms and volume at 0 K. So fast a quench leaves more disorder than a real glass has, and the composition may really crystallise or unmix.", "cell": "Number 4 of 6. One cell's values scatter about the glass's.", "atoms_in_the_cell": {"Ni": 79, "P": 18}, "structure": {"method": "A learned potential's quench, relaxed in r²SCAN by VASP.", "cubic_cell_side_angstrom": 10.139, "positions_angstrom": {"Ni": [[0.85, 6.71, 4.74], [7.65, 7.38, 9.89], [7.66, 4.89, 9.8], [0.51, 4.79, 0.32], [8.43, 7.22, 3.71], [3.42, 3.62, 5.83], [1.51, 2.22, 5.64], [5.13, 7.88, 9.74], [6.37, 2.31, 2.0], [5.3, 1.36, 10.09], [6.43, 1.38, 7.74], [5.05, 5.34, 6.16], [5.78, 2.89, 5.93], [7.9, 9.47, 6.89], [1.45, 8.07, 6.65], [5.53, 5.85, 8.49], [8.74, 6.0, 1.6], [8.78, 1.2, 8.64], [0.98, 1.11, 3.38], [7.43, 3.27, 4.1], [3.45, 7.7, 8.09], [2.55, 5.9, 6.52], [3.15, 5.64, 4.2], [6.8, 4.56, 1.98], [3.56, 9.65, 0.25], [8.43, 2.89, 6.39], [1.91, 10.05, 5.25], [0.12, 7.51, 0.36], [9.49, 0.99, 5.24], [7.78, 6.25, 7.37], [1.59, 3.83, 7.56], [5.39, 9.0, 3.69], [6.75, 7.57, 5.41], [2.06, 6.58, 1.84], [0.07, 5.83, 6.92], [7.69, 0.8, 0.62], [9.19, 7.84, 5.85], [2.69, 8.05, 3.93], [8.85, 2.91, 0.58], [4.27, 7.57, 5.75], [6.07, 9.26, 1.11], [8.6, 8.86, 1.84], [3.44, 1.72, 3.99], [0.09, 9.03, 4.0], [2.23, 0.92, 7.66], [4.03, 1.26, 6.13], [5.65, 9.7, 6.02], [6.51, 5.6, 4.06], [6.64, 3.88, 7.88], [5.97, 7.93, 7.56], [4.61, 0.61, 2.18], [4.07, 7.94, 1.83], [8.94, 5.27, 5.01], [4.28, 2.73, 8.06], [4.56, 10.03, 8.27], [9.52, 7.98, 8.18], [6.9, 9.52, 9.02], [5.82, 1.27, 4.19], [7.81, 9.54, 4.39], [8.77, 1.49, 2.81], [6.51, 7.18, 2.19], [4.95, 3.69, 3.84], [2.75, 3.65, 9.81], [0.13, 9.99, 7.1], [9.94, 3.16, 4.27], [5.33, 3.89, 10.11], [1.47, 9.04, 1.79], [3.99, 2.99, 1.81], [3.62, 5.93, 10.06], [0.91, 2.11, 9.46], [2.33, 1.28, 1.37], [0.46, 5.14, 2.96], [2.2, 3.55, 3.63], [1.18, 9.45, 9.3], [9.42, 3.82, 8.45], [0.69, 2.92, 1.83], [10.11, 0.65, 0.96], [4.49, 5.42, 2.13], [1.52, 6.32, 8.76]], "P": [[0.14, 7.35, 2.6], [4.82, 6.93, 3.74], [3.14, 1.48, 9.51], [7.32, 1.14, 5.74], [6.94, 0.25, 2.63], [2.38, 4.46, 1.66], [9.4, 5.95, 9.03], [0.19, 2.05, 7.34], [5.93, 6.01, 0.49], [3.37, 9.32, 6.62], [2.84, 10.0, 3.14], [3.63, 4.85, 8.06], [9.03, 9.37, 9.81], [2.44, 7.81, 0.0], [7.08, 2.59, 9.54], [7.12, 4.69, 5.94], [8.83, 3.89, 2.51], [1.2, 4.56, 5.34]]}}, "density": {"method": "The volume that VASP's r²SCAN gave after the learned potential's quench.", "known_error": "Against 31 measured amorphous metals it was 3% high on average, and its root-mean-square error in a change was 9%.", "g_per_cm3": 8.28}}